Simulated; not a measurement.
{"formula": "BaZn(CO3)F2", "space_group": "P6_3/m", "property": "point defect", "of": {"defect": "Li on Zn's site"}, "method": {"name": "HSE06 supercell at one k-point, with the atoms held where r²SCAN left them after a search in PBEsol, and corrected for its size", "program": "VASP 6.6.1, with our DFT code for the band gap and the permittivities, and pydefect 0.10.1 for the correction", "known_error": "Only two deep acceptors' levels were checked, which were 0.06 and 0.13 eV deeper than measured; it binds localised holes less deeply than our study in r²SCAN, by up to 2 eV in the widest gaps."}, "notes": ["Charges from +1 to −1 were calculated, in a supercell of 64 atoms whose images lie 9.7 Å apart. There, at one mean-value k-point, away from Γ, VASP relaxed eight defect structures with PBEsol, and then, with r²SCAN, the best at each charge that the defect held. A relaxation stops, often at its first step in the second functional, once it is predicted to gain under 4 meV more in the first or 8 meV in the second, and that gain is counted. One that runs out of steps may have up to 50 meV left. The size correction (after Kumagai and Oba) uses a static permittivity of 7.8 to 11.6 by axis.", "Only the nearest neighbours are listed, so longer bonds may be left out.", "The remaining notes are on the crystal's structure and ground state.", "The gap in r²SCAN is typically 20 to 30% too narrow, by our tests."], "caution": "Some of these results are doubtful; see the notes after them.", "values": {"host_band_gap_eV": 7.14, "stable_charges": [0, -1], "further_charges_may_be_stable": true, "transition_levels": [{"charges": "0/-1", "above_valence_band_eV": 0.81, "below_conduction_band_eV": 6.34}]}, "structure": {"cell": {"a": 4.853, "c": 9.812}, "sites": [["Ba", "2b", 0, 0, 0], ["Zn", "2c", "1/3", "2/3", 0.25], ["C", "2d", "2/3", "1/3", 0.25], ["O", "6h", 0.3777, 0.1036, 0.25], ["F", "4f", "1/3", "2/3", 0.0456]], "relaxed_in": "r²SCAN", "starting_structure": "a measured one from the Crystallography Open Database"}, "ground_state": {"method": "r²SCAN", "program": "our DFT code", "energy_above_hull_meV_per_atom": 0, "magnetic_order": "none"}, "notes_on_the_results": {"notes": ["VASP then ran HSE06 on two of the defect's structures and on the perfect cell, with the atoms held. Those are the states that were stable in r²SCAN or might become so, and the hybrid hasn't tested any other charge. The valence-band top is the perfect cell's highest level, moved by r²SCAN's step from its k-point to the true top, and the gap of 7.1 eV is HSE06's by our DFT code.", "As the Fermi level rises through the gap, the defect's charge goes from 0 to −1. (0/−1) lies 0.81 eV above the valence-band top and 6.34 eV below the conduction-band bottom. No positive state was found to be stable in the gap (but no starting structure put a second hole into the first one's distortion).", "Counting from the valence-band top, the study from r²SCAN's energies, in the same gap, has (0/−1) at 1.74 eV. That study's energy at a charge of 0 isn't plain r²SCAN's, whose self-interaction tends to spread a carrier. The trapped hole's energy is taken from its orbital, as calculated in the same structure without that carrier.", "At a charge of −1, it has 2 F at 2.01 Å and 3 O at 2.04 Å, where Zn had 2 F at 2.01 Å and 3 O at 2.02 Å. At a charge of 0, with one unpaired electron and 81% of the atoms' spin on two O, it has 2 F at 1.92 Å and 3 O at 2.00 to 2.38 Å, where Zn had 2 F at 2.01 Å and 3 O at 2.02 Å, and lies 0.3 Å off the site.", "With self-interaction taken out, the study in r²SCAN traps a hole 1.74 eV from the valence-band top, at a charge of 0. Methods can differ by half an eV or more on such a carrier, even on one structure.", "HSE06 often makes so wide a gap too narrow, by a few tenths of an eV or, in the widest, by over 2 eV, so levels may lie further from one edge or both than is given, and one just inside the true gap may be missed."]}, "run_times": {"this_property": ["Our DFT code, r²SCAN single point (16 atoms, 75 k-points): 8 s on 4 vCPUs (AMD EPYC).", "Our DFT code, HSE06 single point with band energies (16 atoms, 32 k-points, bands at 1 k-point): 26 s on 16 vCPUs (AMD EPYC).", "Our DFT code, r²SCAN single point with band energies (16 atoms, 108 k-points, bands at 4 k-points): 12 s on 4 vCPUs (AMD EPYC).", "Our DFT code, r²SCAN DFPT Γ-point phonons, permittivity and Born charges with their ground state (16 atoms, 75 k-points, further k-points of its own for the field's response): 21 s on 16 vCPUs (AMD EPYC).", "pydefect, finite-size charge corrections, 14 runs: 2 to 3 s each on 4 vCPUs, summing to 34 s.", "Its runs, timed or not, include those on the perfect crystal, and the semilocal search for the defect's structures."]}}